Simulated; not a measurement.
{"formula": "Li2NdGdF8", "space_group": "I-4", "property": "magnetic ground state among collinear orders", "method": {"name": "r²SCAN", "program": "our DFT code", "known_error": "On compounds whose moments are Gd's in our tests, it told rightly whether a magnet has a net moment or is an antiferromagnet in 74 of 88, and gave a net moment to 14 of the 68 antiferromagnets. Its competing phases and elements may have used any of our builds. Put on one zero, their energies agreed within 0.13 meV per atom in nine of ten, but about one magnetic run in fifty ended in another state."}, "notes": ["The moments are spins alone, and a site's is that within a sphere whose radius is about 0.4 of its atom's shortest bond.", "Nd is calculated as trivalent, with its 4f electrons held in the core, so their moment and levels are left out. Its PAW file is pslibrary's, regenerated with an added f projector that was set by agreement with VASP.", "The gap in r²SCAN is usually too narrow, but the 4f levels that are left out, above all Pr's and Tb's, can really lie inside a wide gap, and make the real one narrower still."], "caution": "Some of these results are doubtful; see the notes after them.", "values": {"magnetic_order_without_the_4f_moments_of_Nd": "ferromagnetic", "kind_of_order_is_decided_in_this_method": false, "net_moment_without_the_4f_moments_of_Nd_μB_per_formula_unit": 7.0, "magnetisation_without_the_4f_moments_of_Nd_T": 0.53, "site_moments_without_the_4f_moments_of_Nd_μB": {"Gd": 6.87}}, "structure": {"cell": {"a": 5.237, "c": 11.123}, "sites": [["Li", "2a", 0, 0, 0], ["Li", "2c", 0, 0.5, 0.25], ["Nd", "2b", 0, 0, 0.5], ["Gd", "2d", 0, 0.5, 0.75], ["F", "8g", 0.1528, 0.2771, 0.9181], ["F", "8g", 0.1616, 0.7775, 0.3281]], "relaxed_in": "r²SCAN", "starting_structure": "a calculated one from the Alexandria database"}, "ground_state": {"method": "r²SCAN", "program": "our DFT code", "energy_above_hull_meV_per_atom": 16}, "notes_on_the_results": {"notes": ["The magnetic order is undecided, since the lowest states are too close to rank with confidence. One of them has opposed spins and no net moment, and the values are for another.", "This is the lowest state found from four collinear starts. With the full k-points, and relaxed only where that promised a gain, the best other state, in which the share of Gd–Gd pairs that are opposed is all at 5.24 Å and half at 6.68 Å, lies within 0.1 meV per Gd of it."]}}